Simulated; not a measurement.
{"formula": "RuB2", "space_group": "Pmmn", "property": "dilute substitutional solute", "of": {"solute": "Rh"}, "method": {"name": "r²SCAN supercell, relaxed in a fixed cell and corrected for its strain", "program": "dft", "known_error": "In pure non-magnetic metals, plain r²SCAN missed 22 measured heats of solution by 0.13 eV on average and up to 0.5, 32 changes of volume by 0.6 Å³ and up to 3.8, with transition metals' the worst, and 18 bindings with a vacancy by 0.07 eV and up to 0.2, and all three heats at saturation were 0.3 to 0.7 eV too high; no compound was checked."}, "notes": ["One atom of Rh took the place of one of Ru or B in a supercell of 72 atoms that repeats every 9.3 Å, and the atoms were relaxed in the fixed cell. Each of two unlike sites was calculated."], "caution": "The crystal's structure or ground state is in some doubt; see the notes after the results.", "structure": {"origin_choice": 2, "cell": {"a": 2.868, "b": 4.642, "c": 4.039}, "sites": [["Ru", "2a", 0.25, 0.25, 0.1534], ["B", "4e", 0.25, 0.0541, 0.6375]], "relaxed_in": "r²SCAN", "starting_structure": "a measured one from the Crystallography Open Database"}, "values": {"replaces": "Ru", "heat_of_solution_from_its_element_eV": -0.21, "chemical_potential_of_the_replaced_atom_for_that_heat_from_its_element_eV": -0.94, "heat_of_solution_at_saturation_eV": 0.66, "change_of_volume_Å3_per_solute_atom": 0.6}, "ground_state": {"method": "r²SCAN", "program": "dft", "energy_above_hull_meV_per_atom": 0, "magnetic_order": "none"}, "notes_on_the_results": {"notes": ["Its heat of solution on Ru is −0.21 eV, counted from fcc Rh (space group Fm-3m), so dissolving it gives off heat. That is for the growth of the host that favours the solute most, with a chemical potential, counted from the element at 0 K, of −0.94 eV for Ru, in equilibrium with elemental B. The heat would be 3.24 eV on B, in the growth that favours each. So those differences needn't be site preferences. The Rh prefers the site of Ru to that of B by 3.54 eV where the host is grown poorest in Ru, and the site of Ru to that of B by 3.28 eV where it is poorest in B. At saturation the heat on Ru is 0.66 eV, with chemical potentials, counted from the elements at 0 K, of −0.87 eV for Rh and −0.94 eV for Ru, in equilibrium with elemental B and solid RhB from the Materials Project. The higher the heat at saturation, the less dissolves.", "With the Rh on Ru, relaxing moves the nearest atoms: 8 B by 0.01 Å outwards. The Rh stays on the site, and as nearest neighbours has 8 B at 2.17 to 2.27 Å. By the cell's stress and the host's bulk modulus, each atom of Rh would swell the crystal by 0.6 Å³, or 7% of a mean atom's volume. The Rh has next to no moment.", "On B the Rh would change the volume by +11.1 Å³, and has 3 B at 1.98 Å and 1 Ru at 2.45 Å.", "No site between the atoms was calculated. Each cell was relaxed again after the Rh had been pushed 0.3 Å off its place, so that no symmetry could hold it. That gained no more than 0.02 eV. A lower form may still have been missed. Zero-point motion and the entropy of vibrations are left out.", "The remaining notes are on the crystal's structure and ground state.", "Learned potentials relaxed some other structures of this formula and put them higher, and DFT didn't calculate them, so one may still be lower."]}, "run_times": {"this_property": ["Choice of a supercell: 3 s on 16 vCPUs (Intel Xeon).", "r²SCAN single point, 3 runs (6 atoms, 2,880 k-points): 16 to 18 s each on 4 vCPUs (AMD EPYC), summing to 51 s.", "r²SCAN single point, 4 runs (72 atoms): from 33 s (3×3×3 k-mesh, spin-polarised) to 2.2 min (240 k-points) on 16 vCPUs (AMD EPYC), summing to 5.0 min.", "r²SCAN relaxation in a fixed cell, 6 runs (72 atoms, 3×3×3 k-mesh): from 23 s (5 steps) to 56 s (6 steps) on 16 vCPUs (AMD EPYC), summing to 4.0 min.", "Together these used 2.5 vCPU-hours.", "Its runs, timed or not, include those on the perfect crystal, but not any shared ones behind its elements' energies and its competing phases."]}}